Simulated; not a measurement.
{"material": "amorphous SiO₂/largely crystalline HfO₂ with an oxide layer of 50% Li and 50% Sr", "family": "dipole layers between amorphous silica and largely crystalline hafnia", "design": {"dopant": "Sr", "codopant": "Li", "share": 50}, "added_cations_1e14_per_cm2": {"Li": 3.63, "Sr": 3.63}, "method": "Learned potentials made this structure. NEP89 quenched the two films, and PET-MAD relaxed them, and then, with every mass set to 25 u, melted the middle of the stack at 5000 K, held it at 3200 K for 4.5 ps, cooled it to 1400 K in 9 ps and then to 100 K, and relaxed it. r²SCAN at 500 eV (PAW, Γ point, dipole correction) then relaxed it for up to 12 steps, towards 0.12 eV/Å. Atoms tagged 0 stayed where the potentials put them, and those tagged 2 moved as one body. The undoped stacks' and crystalline oxides' values were calculated beforehand in the DFT code, with the same PAW files. A threshold shift is the vacuum step of a blank, which is the same stack with a layer of HfO₂, less this stack's.", "check_against_measurements": "This method missed its check: for six elements, differences between mean shifts were 0.32 V off, where 0.25 was allowed and predicting no change gives 0.44. That supports a large change's direction, and not its size. The other quantities are unchecked. No measured shift was compared for Li. Measured with Sr alone, in other stacks: the most negative of five caps of unknown dose (Kirsch et al., Applied Physics Letters, 2008), whose shifts were 0.25 to 0.6 V in size (Sivasubramani et al., VLSI Symposium 2007).", "limits": "There is no silicon channel, gate metal or fixed charge, and the layer was put at the interface by hand. The potentials have no explicit long-range electrostatics. PET-MAD's energies favour large dipoles more than r²SCAN's do, so it probably exaggerates differences between layers. The slab's free faces can set its gap. The melt's height is fixed by an assumed volume for each oxide, which the added thickness mostly repeats.", "note": "This is one small glass. Its step scatters from glass to glass by 0.6 to 1.2 V, depending on the layer, so only the mean of many is a prediction. A state's shares are as the DFT code divides it among the atoms, and another division would give other shares.", "zero_of_the_shifts": "The blank only adds HfO₂ to HfO₂, which should shift nothing, yet its vacuum step lies 0.26 ± 0.05 V from that of the stack with no layer, for an unknown cause. So the zero of these shifts is unsure by about that much, and those from the blank were mostly more negative than the measured ones.", "threshold_shift_of_all_cells_V": {"mean": -0.884, "standard_error": 0.082, "cells": 128, "mean_from_the_stack_with_no_layer": -0.619}, "r2SCAN": {"vacuum_step_hafnia_less_silica_eV": -2.43, "slab_gap_eV": 2.86, "highest_filled_state_shares": {"O": 0.93, "Si": 0.05, "Hf": 0.0, "Li": 0.02, "Sr": 0.0}, "lowest_empty_state_shares": {"O": 0.4, "Si": 0.0, "Hf": 0.6, "Li": 0.0, "Sr": 0.0}, "threshold_shift_V": 1.002, "largest_force_left_eV_per_angstrom": 0.104, "dopants": {"Li": {"effective_coordination_number": 3.03, "oxygen_bond_angstrom": 1.95, "share_of_its_oxygens_on_Si": 0.85, "share_of_its_oxygens_on_Hf": 0.38}, "Sr": {"effective_coordination_number": 5.04, "oxygen_bond_angstrom": 2.544, "share_of_its_oxygens_on_Si": 0.79, "share_of_its_oxygens_on_Hf": 0.47}}, "Si_O_Si_bridges": 39, "oxygens_on_one_Si": 19, "O_O_bonds": 0}, "structure_from_the_learned_potentials": {"cell_angstrom": [10.5, 10.5, 28.0], "elements": "O Si Si Si O O O Si O O O Si Si O Si O Si Si Si O Si O O Si O O O Si Si O O O O O Si O O Si O O Si O O O O Si O O Si O O O O Si O Si O O O Si Si O O Si O O O O O O O O O O O O O O O Hf O O O Hf O O O Hf O O Hf O Hf O O O O Hf O O O Hf O O Hf O O Hf Hf Hf O O O Hf O Hf O O O O O Hf Hf Hf Hf O O O Hf Hf O O Hf O O O Hf Hf Hf O Hf O O O Li Sr Sr O O O O Sr Li Sr Li O O Li", "tags": "00111100000110111001000110100110001110100111110011010100111110001101111012212111111212121221211121122221122121122121221212122111122212221121222111111111111111", "positions_angstrom": [[3.377, 3.662, 5.748], [4.443, 4.417, 6.731], [7.353, 6.809, 8.745], [3.105, 0.9, 16.078], [7.318, 6.371, 10.32], [3.393, 4.786, 13.582], [4.053, 10.207, 8.196], [3.452, 9.07, 7.193], [10.32, 10.194, 5.561], [0.429, 7.787, 6.844], [9.6, 4.135, 7.059], [5.373, 1.204, 14.08], [4.888, 10.197, 9.606], [0.727, 4.237, 5.104], [7.019, 5.662, 16.295], [4.814, 1.222, 10.104], [0.636, 7.465, 11.29], [1.226, 7.245, 8.193], [0.24, 4.218, 8.178], [4.051, 5.906, 10.158], [5.361, 7.169, 6.676], [0.87, 9.965, 8.016], [9.397, 2.346, 5.07], [9.348, 2.785, 12.777], [0.814, 1.319, 9.751], [4.699, 8.564, 6.289], [0.253, 2.841, 11.945], [9.644, 3.925, 5.472], [10.428, 0.563, 8.691], [0.828, 8.776, 12.111], [9.09, 0.013, 9.407], [4.219, 6.012, 6.609], [7.773, 5.666, 7.703], [6.551, 6.678, 5.684], [4.059, 2.033, 11.266], [4.631, 3.536, 10.981], [10.378, 3.688, 9.655], [0.819, 9.331, 6.516], [8.129, 4.634, 15.738], [2.749, 7.837, 8.031], [1.814, 3.294, 5.95], [8.326, 8.113, 8.692], [5.616, 2.71, 14.68], [6.618, 0.262, 13.834], [7.414, 6.934, 12.918], [2.211, 5.952, 13.373], [6.019, 4.172, 6.339], [0.948, 5.666, 8.289], [7.955, 9.416, 9.599], [6.494, 9.992, 9.287], [9.992, 1.498, 7.438], [9.624, 6.79, 11.391], [1.41, 1.772, 5.54], [3.747, 4.426, 9.82], [2.364, 9.515, 6.065], [7.235, 5.285, 6.194], [2.723, 7.374, 13.9], [2.254, 3.847, 10.111], [0.858, 7.728, 9.696], [1.17, 2.685, 10.562], [8.072, 7.268, 11.525], [4.112, 3.984, 8.256], [5.928, 7.349, 8.204], [10.37, 1.303, 5.856], [7.948, 8.885, 11.164], [2.48, 1.81, 11.417], [1.483, 3.366, 7.548], [9.973, 9.328, 15.141], [4.289, 9.177, 10.667], [1.001, 5.352, 14.327], [1.509, 6.145, 11.871], [8.346, 4.826, 5.077], [1.688, 5.846, 19.291], [3.421, 5.439, 21.112], [10.42, 0.188, 21.109], [9.103, 4.035, 18.823], [6.919, 7.966, 20.922], [3.159, 7.736, 17.717], [5.136, 6.858, 19.313], [3.623, 9.17, 18.875], [5.744, 9.312, 18.275], [4.601, 4.036, 18.808], [3.411, 2.493, 16.48], [10.42, 3.965, 22.498], [10.494, 5.497, 16.701], [8.669, 2.671, 22.869], [1.717, 2.045, 19.192], [1.67, 1.302, 21.392], [1.785, 9.587, 19.462], [5.169, 7.924, 22.877], [3.421, 3.964, 22.495], [5.176, 1.213, 19.322], [5.172, 1.301, 21.392], [10.394, 2.752, 16.663], [3.398, 0.287, 17.57], [0.122, 7.758, 17.976], [3.419, 2.712, 20.908], [10.375, 9.294, 19.061], [8.263, 9.281, 18.781], [1.674, 5.111, 22.929], [3.42, 0.186, 21.106], [8.67, 6.557, 21.409], [1.669, 2.671, 22.862], [6.73, 5.366, 17.889], [4.166, 4.195, 15.291], [8.67, 10.368, 22.926], [10.421, 5.441, 21.116], [10.033, 4.229, 15.194], [10.419, 9.221, 22.504], [3.657, 2.295, 18.644], [5.729, 5.406, 15.346], [5.17, 2.67, 22.864], [10.413, 2.716, 20.911], [10.091, 0.627, 15.76], [5.171, 5.11, 22.927], [10.281, 5.846, 18.562], [10.411, 7.968, 20.923], [8.667, 7.925, 22.884], [10.44, 0.376, 17.801], [6.919, 2.714, 20.909], [7.315, 7.266, 16.534], [8.67, 1.304, 21.394], [7.07, 3.703, 18.955], [5.172, 6.553, 21.405], [6.922, 3.963, 22.497], [8.547, 1.452, 19.313], [8.017, 0.492, 16.418], [9.161, 4.351, 13.242], [7.11, 0.404, 18.17], [3.42, 9.219, 22.501], [6.922, 5.439, 21.114], [1.671, 10.366, 22.923], [10.301, 2.298, 18.587], [5.169, 10.366, 22.924], [1.667, 7.925, 22.876], [8.672, 5.112, 22.93], [6.953, 7.645, 18.596], [3.535, 5.832, 18.465], [6.92, 9.219, 22.503], [6.716, 2.439, 17.6], [1.67, 6.554, 21.406], [6.921, 0.186, 21.109], [3.418, 7.964, 20.92], [8.593, 6.643, 19.356], [3.965, 7.57, 9.786], [1.219, 7.595, 15.797], [7.713, 8.788, 14.625], [4.243, 0.416, 15.006], [4.625, 1.426, 12.66], [1.679, 0.56, 15.465], [7.997, 2.317, 12.1], [2.876, 9.631, 12.674], [10.37, 4.907, 11.586], [6.574, 4.531, 12.506], [7.29, 2.384, 15.795], [3.194, 5.211, 16.66], [9.697, 2.127, 14.281], [7.27, 0.656, 12.102]]}, "structure_after_r2SCAN": {"cell_angstrom": [10.5, 10.5, 28.0], "elements": "O Si Si Si O O O Si O O O Si Si O Si O Si Si Si O Si O O Si O O O Si Si O O O O O Si O O Si O O Si O O O O Si O O Si O O O O Si O Si O O O Si Si O O Si O O O O O O O O O O O O O O O Hf O O O Hf O O O Hf O O Hf O Hf O O O O Hf O O O Hf O O Hf O O Hf Hf Hf O O O Hf O Hf O O O O O Hf Hf Hf Hf O O O Hf Hf O O Hf O O O Hf Hf Hf O Hf O O O Li Sr Sr O O O O Sr Li Sr Li O O Li", "tags": "00111100000110111001000110100110001110100111110011010100111110001101111012212111111212121221211121122221122121122121221212122111122212221121222111111111111111", "positions_angstrom": [[3.377, 3.662, 5.748], [4.443, 4.417, 6.731], [7.358, 6.822, 8.732], [3.192, 1.24, 16.016], [7.323, 6.399, 10.317], [3.513, 5.073, 13.448], [4.053, 10.207, 8.196], [3.452, 9.07, 7.193], [10.32, 10.194, 5.561], [0.429, 7.787, 6.844], [9.6, 4.135, 7.059], [5.433, 1.48, 14.003], [4.909, 10.242, 9.576], [0.727, 4.237, 5.104], [7.078, 6.049, 16.208], [4.839, 1.289, 10.015], [0.609, 7.604, 11.24], [1.226, 7.245, 8.193], [0.24, 4.218, 8.178], [4.082, 5.952, 10.137], [5.361, 7.169, 6.676], [0.87, 9.965, 8.016], [9.397, 2.346, 5.07], [9.368, 3.03, 12.714], [0.815, 1.337, 9.749], [4.699, 8.564, 6.289], [0.298, 2.872, 11.945], [9.644, 3.925, 5.472], [10.428, 0.563, 8.691], [0.744, 8.928, 12.054], [9.091, 0.034, 9.416], [4.219, 6.012, 6.609], [7.773, 5.666, 7.703], [6.551, 6.678, 5.684], [4.096, 2.093, 11.186], [4.648, 3.596, 10.93], [10.382, 3.702, 9.66], [0.819, 9.331, 6.516], [8.15, 5.038, 15.556], [2.749, 7.837, 8.031], [1.814, 3.294, 5.95], [8.324, 8.132, 8.679], [5.609, 3.041, 14.48], [6.746, 0.619, 13.814], [7.422, 7.03, 12.908], [2.306, 6.207, 13.251], [6.019, 4.172, 6.339], [0.948, 5.666, 8.289], [7.952, 9.439, 9.578], [6.504, 10.029, 9.25], [9.992, 1.498, 7.438], [9.63, 6.873, 11.352], [1.41, 1.772, 5.54], [3.742, 4.481, 9.793], [2.364, 9.515, 6.065], [7.235, 5.285, 6.194], [2.808, 7.646, 13.733], [2.25, 3.908, 10.121], [0.816, 7.806, 9.647], [1.179, 2.714, 10.543], [8.078, 7.321, 11.505], [4.112, 3.984, 8.256], [5.928, 7.349, 8.204], [10.37, 1.303, 5.856], [7.933, 8.926, 11.144], [2.523, 1.84, 11.374], [1.483, 3.366, 7.548], [10.048, 9.695, 15.0], [4.308, 9.257, 10.668], [1.133, 5.617, 14.246], [1.558, 6.332, 11.776], [8.346, 4.826, 5.077], [1.782, 6.296, 19.13], [3.531, 5.938, 20.97], [10.53, 0.687, 20.967], [9.253, 4.492, 18.656], [7.029, 8.466, 20.78], [3.257, 8.146, 17.491], [5.199, 7.362, 19.144], [3.75, 9.5, 18.727], [5.847, 9.77, 18.142], [4.663, 4.486, 18.584], [3.468, 2.851, 16.361], [10.53, 4.464, 22.356], [10.427, 6.007, 16.493], [8.779, 3.171, 22.727], [1.824, 2.478, 19.079], [1.78, 1.801, 21.25], [1.914, 9.97, 19.323], [5.279, 8.423, 22.735], [3.531, 4.463, 22.352], [5.358, 1.759, 19.184], [5.282, 1.8, 21.25], [10.553, 3.198, 16.526], [3.521, 0.696, 17.522], [0.252, 8.213, 17.802], [3.529, 3.212, 20.766], [10.504, 9.709, 18.924], [8.369, 9.75, 18.677], [1.784, 5.611, 22.786], [3.53, 0.685, 20.964], [8.78, 7.056, 21.267], [1.779, 3.17, 22.72], [6.908, 5.783, 17.827], [4.192, 4.53, 15.206], [8.78, 10.867, 22.784], [10.531, 5.94, 20.974], [10.079, 4.616, 15.065], [10.529, 9.72, 22.362], [3.762, 2.724, 18.509], [5.697, 5.76, 15.42], [5.28, 3.169, 22.722], [10.523, 3.216, 20.768], [10.155, 0.97, 15.657], [5.281, 5.61, 22.785], [10.368, 6.307, 18.37], [10.521, 8.467, 20.781], [8.777, 8.424, 22.742], [10.517, 0.821, 17.714], [7.029, 3.214, 20.767], [7.358, 7.67, 16.394], [8.78, 1.804, 21.252], [7.238, 4.048, 18.778], [5.282, 7.052, 21.263], [7.032, 4.463, 22.355], [8.596, 2.002, 19.159], [8.138, 0.866, 16.318], [9.312, 4.621, 13.094], [7.208, 0.843, 18.035], [3.53, 9.719, 22.359], [7.032, 5.939, 20.972], [1.781, 10.866, 22.78], [10.428, 2.744, 18.433], [5.279, 10.866, 22.781], [1.777, 8.424, 22.734], [8.782, 5.612, 22.788], [7.06, 8.101, 18.451], [3.599, 6.251, 18.258], [7.03, 9.718, 22.361], [6.839, 2.88, 17.355], [1.78, 7.053, 21.264], [7.031, 0.686, 20.967], [3.528, 8.464, 20.778], [8.731, 7.146, 19.215], [3.962, 7.628, 9.806], [1.289, 7.968, 15.599], [7.819, 9.068, 14.394], [4.347, 0.728, 14.986], [4.714, 1.479, 12.554], [1.767, 0.872, 15.418], [7.994, 2.635, 12.029], [2.811, 9.858, 12.534], [10.462, 5.03, 11.43], [6.5, 4.711, 12.353], [7.415, 2.698, 15.542], [3.12, 5.546, 16.525], [9.607, 2.437, 14.258], [7.198, 1.026, 11.996]]}, "run_times": ["melt and quench of 2 cells with the learned potential PET-MAD, 64 runs (158 atoms): 2,682 to 5,552 s each on 4 vCPUs (AMD EPYC, Intel Xeon).", "r²SCAN relaxation, 128 runs (158 atoms): 75 to 1,528 s each on 16 vCPUs (AMD EPYC, Intel Xeon).", "HSE06 single point, 4 runs (158 atoms): 374 to 922 s each on 16 vCPUs (AMD EPYC, Intel Xeon)."]}